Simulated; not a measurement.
{"formula": "PdPt2Zn", "space_group": "P2_1/m", "property": "Bader charges", "method": {"name": "r²SCAN, with Bader's analysis of the density", "program": "our DFT code", "known_error": "In our tests on over 100 crystals, our DFT code's and VASP's mean charges of an element differed by 0.01 e in the median, and by about 0.3 e at most, in perchlorates, where our DFT code's match a calculation with all the electrons."}, "notes": ["Sites are numbered by element in the order of the structure's list, and are given only where an element's atoms differ by 0.05 e or more.", "A Bader charge is not an oxidation state: in a salt it's usually smaller, and in an alloy it also counts how the atoms share the space.", "Our own script averages the atoms' charges, and gives any maximum of the density on a bond between two like atoms of a non-metal or metalloid to those atoms.", "Electrons between the atoms, as in an electride, count as an atom's unless the density has a maximum there.", "The values leave out spin–orbit coupling."], "values": {"mean_charges_e": {"Pd": -0.09, "Pt": -0.29, "Zn": 0.67}, "charges_of_unlike_sites_e": {"Pt1": -0.23, "Pt2": -0.35}, "mean_basin_volumes_Å3": {"Pd": 15.0, "Pt": 16.7, "Zn": 10.5}}, "structure": {"cell": {"a": 5.445, "b": 3.963, "c": 5.472, "beta": 93.73}, "sites": [["Pd", "2e", 0.1432, 0.25, 0.3841], ["Pt", "2e", 0.119, 0.25, 0.8788], ["Pt", "2e", 0.6141, 0.25, 0.8565], ["Zn", "2e", 0.6439, 0.25, 0.3586]], "relaxed_in": "r²SCAN", "starting_structure": "a calculated one from the Alexandria database"}, "ground_state": {"method": "r²SCAN", "program": "our DFT code", "energy_above_hull_meV_per_atom": 38, "magnetic_order": "none"}, "run_times": {"this_property": ["Our DFT code, r²SCAN single point with Bader charges (8 atoms, 756 k-points): 19 s on 16 vCPUs (Intel Xeon)."]}}